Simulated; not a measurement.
{"title": "On fluorinated wurtzite ZnO(10-10), with 11.9 F per nm², one Zn atom takes 2 N₂H₄", "sort": "ligand addition", "process": "A model of a step in thermal atomic layer etching. Materials and reagents are varied systematically, so this pair needn't be a known or workable etch.", "surface": "fluorinated wurtzite ZnO(10-10), with 11.9 F per nm². The reacting atom is one of the top Zn atoms, chosen for its bonds to F. It starts with 4 F and 1 O as neighbours, of which no F is terminal.", "notation": "Each energy is that of its equation's right side less the left, so it's negative where energy is released. What isn't in square brackets is a gas.", "series": [{"series": "On fluorides and fluorinated surfaces, a metal atom takes 2 N₂H₄", "what_changes": "the surface", "here": "fluorinated wurtzite ZnO(10-10), with 11.9 F per nm²"}, {"series": "On fluorinated wurtzite ZnO(10-10), with 11.9 F per nm², one Zn atom takes 2 of a neutral base", "what_changes": "the ligand", "here": "N₂H₄"}, {"series": "On fluorinated wurtzite ZnO(10-10), with 11.9 F per nm², one Zn atom takes one N₂H₄ after another", "what_changes": "their number", "here": 2}], "method": {"slab": "The slab was cut from the bulk crystal, with 4 bilayers, of which the lowest 2 are held. Some of the top layer's O were each exchanged for two F, at places that were sought with the learned potential PET-MAD and ranked in r²SCAN+rVV10. That layer is an oxyfluoride, with about a quarter of the F below the surface. Its back has the same ending, which is held too. For this record DFT relaxed all but the 72 held atoms of the slab's 144 (Zn₆₄O₄₈F₃₂), in a periodic cell of 12.23 by 12.23 Å at 116° (1.34 nm²) that is 32.5 Å high.", "dft": "Plane-wave PAW DFT in our DFT code, with a cutoff of 570 eV (around which the plane waves fade out), the Γ point alone, Gaussian smearing of 0.02 eV and a dipole correction. Each gas is one molecule in a box, at the same cutoff. Structures were converged on r²SCAN+rVV10's own forces, to 0.03 eV/Å unless a doubt says otherwise, by our optimiser, in which a learned potential only chooses the next point. Each energy is then a single point with a search for lower electronic states, magnetic ones included. The values in HSE06-D3(BJ), rev-vdW-DF2, RPBE and ωB97M-V are such single points on r²SCAN+rVV10's structures, and not those methods' own minima or saddles. RPBE has no dispersion term, so can put a state that dispersion binds, as it does a large adsorbed molecule, far too high.", "search": "Each changed surface was searched with the potential PET-MAD-S 1.6, learned from r²SCAN without spin, with D3(BJ) added, in 144 to 624 relaxations from random starts, short hot dynamics, ligands placed anew and hops of anions. Only forms in which every ligand is whole and bonded to the reacting atom, and no other metal atom has moved by over 1.6 Å, were counted. Those counts include a deeper search, from new starts and with more moves of anions, for the surface with 2 N₂H₄ on its Zn atom and the surface without its Zn atom and 2 F. The vacancy was also searched without the limit on moves, which gained 0.1 eV at most. More starts were then made from these states' forms and their relatives' (with other ligands, or more or fewer, on this slab or a like one), and most were first relaxed and ranked with a second learned potential. Such a start led DFT to the given form of [the surface with 1 N₂H₄ on its Zn atom] and [the surface with 2 N₂H₄ on its Zn atom]. This record's counts and times leave out that ranking, and the starts that weren't kept. Molecules' shapes and spins were searched with the learned potential OrbMol-v2. DFT relaxed the lowest one or few of each, and its own lowest is given. A lower form may exist."}, "known_errors": ["This sort of step hasn't been checked against measurements on surfaces.", "A search with twice the effort and another seed led DFT to a form of one of the changed surfaces over 0.1 eV lower in 11 of 46 repeated cases (by up to 1.33 eV). Those repeats were made without any deeper search. On halides, slabs with 1.5 to 2.1 times the atoms changed 12 cases' energies by 0.076 eV on average (2.1% of their mean size), and by at most 0.22. VASP, on the same structures and where it found the same total moments, changed 26 cases' energies by 0.035 eV on average (1.3% of their mean size), and by at most 0.18. A finer k-mesh changed 24 cases' energies by 0.007 eV on average (0.2% of their mean size), and by at most 0.08.", "With two or more ligands on the atom, one search alone can miss a far lower form. ", "Molecules and crystals passed our check of the changes between like cases, against measured or tabulated enthalpies, which include the vibrations that these energies lack. r²SCAN+rVV10's mean errors, with their shares of the enthalpies' mean size, were 0.17 eV (5%) for 19 sublimations of halides, 0.10 eV (9%) for 13 gaseous dimers and adducts, 0.31 eV (33%) for 9 gas reactions that each exchange two to four F for Cl (half of it from InF₃ alone) and 0.33 eV (35%) for 4 reactions that form gaseous acetylacetonates. In the first two groups its values mostly lie above the enthalpies. On r²SCAN+rVV10's structures the four shares were 4, 8, 50 and 52% in HSE06-D3(BJ); 11, 10, 39 and 46% in rev-vdW-DF2; 43, 42, 41 and 53% in RPBE; 4, 5, 35 and 24% in ωB97M-V.", "Energies are electronic ones, extrapolated to no smearing, with no zero-point, thermal or entropy terms and no spin–orbit coupling. They hold for this slab and coverage, and the slab's size wasn't varied for this case.", "These are differences between minima. No barrier was calculated, nor any decomposition of the ligands, and each gas is the one written molecule, though some would condense or form larger ones."], "values": [{"quantity": "energy to take up the last ligand", "definition": "[the surface with 1 N₂H₄ on its Zn atom] + N₂H₄ → [the surface with 2 N₂H₄ on its Zn atom]", "eV": {"r²SCAN+rVV10": -1.62, "HSE06-D3(BJ)": -1.44, "rev-vdW-DF2": -1.43, "RPBE": -0.79, "ωB97M-V": -1.54}, "agreement": "The 4 methods with dispersion agree on the sign, and span 0.19 eV, or 12% of r²SCAN+rVV10's value. RPBE, without dispersion, has the same sign as r²SCAN+rVV10."}, {"quantity": "energy for the atom to leave with its ligands", "definition": "[the surface with 2 N₂H₄ on its Zn atom] → [the surface without its Zn atom and 2 F] + ZnF₂(N₂H₄)₂", "eV": {"r²SCAN+rVV10": 4.07, "HSE06-D3(BJ)": 3.59, "rev-vdW-DF2": 3.25, "RPBE": 1.31, "ωB97M-V": 3.89}, "agreement": "The 4 methods with dispersion agree on the sign, and span 0.82 eV, or 20% of r²SCAN+rVV10's value. RPBE, without dispersion, has the same sign as r²SCAN+rVV10."}, {"quantity": "energy for the atom to leave as its plain halide", "definition": "[the starting surface] → [the surface without its Zn atom and 2 F] + ZnF₂", "eV": {"r²SCAN+rVV10": 2.76, "HSE06-D3(BJ)": 2.6, "rev-vdW-DF2": 2.21, "RPBE": 1.41, "ωB97M-V": 2.68}, "agreement": "The 4 methods with dispersion agree on the sign, and span 0.55 eV, or 20% of r²SCAN+rVV10's value. RPBE, without dispersion, has the same sign as r²SCAN+rVV10."}, {"quantity": "energy of the whole removal from this site", "definition": "[the starting surface] + 2 N₂H₄ → [the surface without its Zn atom and 2 F] + ZnF₂(N₂H₄)₂", "eV": {"r²SCAN+rVV10": 0.51, "HSE06-D3(BJ)": 0.54, "rev-vdW-DF2": 0.3, "RPBE": 0.1, "ωB97M-V": 0.57}, "agreement": "The 4 methods with dispersion agree on the sign, and span 0.27 eV, or 53% of r²SCAN+rVV10's value. RPBE, without dispersion, has the same sign as r²SCAN+rVV10."}], "notes": ["With 1 N₂H₄, 1 of the surface's own O has changed site. That state's energy includes this, on which the methods can differ much.", "With 2 N₂H₄, 1 of the surface's own O has changed site. That state's energy includes this, on which the methods can differ much.", "With 2 N₂H₄, the Zn atom has moved 4.5 Å from its site, and is already partly removed.", "Around the vacancy, 1 of the surface's own O has changed site. That state's energy includes this, on which the methods can differ much."], "states": {"about": "All of these are r²SCAN+rVV10's, unless a key names another method. An atom's number is its place in the cell, and a bonded neighbour is any atom within about 1.3 times the sum of the covalent radii. A slab's gap and edges are those of the whole thin slab at its k-points, surface states and underside included, so they aren't the material's own. Where a molecule has no bound empty level, its LUMO is a state of its box. The dipole is the whole cell's, and is positive where its positive end is on top. Numbers differ from state to state. Positions are those of the reacting atom, its ligands and their bonded neighbours, or of the atoms around a vacancy, with the vacuum along +z.", "each": [{"state": "the starting surface", "formula": "Zn₆₄O₄₈F₃₂", "bonded_neighbours_Å": {"Zn131": "F139 1.92, F144 1.94, F122 2.08, F107 2.23, O117 2.01"}, "bonds_that_tie_it_to_the_surface_Å": {"Zn131": [1.92, 1.94, 2.01, 2.08, 2.23]}, "bader_charges_e": {"Zn131": 1.46}, "gap_eV": {"r²SCAN+rVV10": 1.79, "HSE06-D3(BJ)": 3.08}, "band_edges_from_the_vacuum_eV": {"r²SCAN+rVV10": {"highest_filled": -7.93, "lowest_empty": -6.14}, "HSE06-D3(BJ)": {"highest_filled": -8.88, "lowest_empty": -5.8}}, "dipole_e_Å": -0.04, "positions_Å": "F107 -1.09 4.79 15.83; O117 0.61 7.13 16.27; F122 1.87 4.48 16.88; Zn131 0.19 5.58 17.47; F139 -0.90 4.21 18.26; F144 0.99 6.71 18.82"}, {"state": "the surface with 1 N₂H₄ on its Zn atom", "formula": "Zn₆₄N₂H₄O₄₈F₃₂", "other_starts_relaxed_by_dft_lie_higher_by_eV": [0.38, 0.38, 0.67, 0.67], "bonded_neighbours_Å": {"Zn131": "F144 1.91, F139 1.96, F122 2.02, F106 2.10, N145 2.08"}, "bonds_that_tie_it_to_the_surface_Å": {"Zn131": [1.91, 1.96, 2.02, 2.1]}, "ligands'_bonds_to_metal_atoms_Å": ["N₂H₄: N145–Zn131 2.08, N146–Zn136 2.06"], "rise_from_its_starting_place_Å": 0.13, "bader_charges_e": {"Zn131": 1.46, "N145": -0.75, "sum over the ligands": 0.24}, "gap_eV": {"r²SCAN+rVV10": 1.82, "HSE06-D3(BJ)": 3.12}, "dipole_e_Å": 0.8}, {"state": "the surface with 2 N₂H₄ on its Zn atom", "formula": "Zn₆₄N₄H₈O₄₈F₃₂", "other_starts_relaxed_by_dft_lie_higher_by_eV": [0.33, 0.77, 0.79, 0.79, 0.92, 1.04, 1.04], "bonded_neighbours_Å": {"Zn131": "O127 1.93, F139 1.94, N145 2.02, N151 2.05"}, "bonds_that_tie_it_to_the_surface_Å": {"Zn131": [1.93, 1.94]}, "ligands'_bonds_to_metal_atoms_Å": ["N₂H₄: N145–Zn131 2.02", "N₂H₄: N151–Zn131 2.05, N152–Zn130 2.18"], "rise_from_its_starting_place_Å": 1.42, "bader_charges_e": {"Zn131": 1.3, "N145": -0.8, "N151": -0.78, "sum over the ligands": 0.37}, "gap_eV": {"r²SCAN+rVV10": 1.84, "HSE06-D3(BJ)": 3.13}, "band_edges_from_the_vacuum_eV": {"r²SCAN+rVV10": {"highest_filled": -5.82, "lowest_empty": -3.98}, "HSE06-D3(BJ)": {"highest_filled": -6.72, "lowest_empty": -3.59}}, "dipole_e_Å": 1.56, "positions_Å": "O127 -4.16 4.52 17.07; Zn130 -3.63 0.27 17.58; Zn131 -3.81 4.00 18.89; F139 -1.89 3.74 18.71; N145 -4.25 5.39 20.28; N146 -5.33 4.89 21.11; H147 -4.52 6.26 19.79; H148 -3.46 5.58 20.88; H149 -6.04 4.58 20.46; H150 -5.72 5.67 21.63; N151 -4.15 2.21 19.81; N152 -4.91 1.25 19.04; H153 -3.21 1.79 19.89; H154 -4.56 2.36 20.72; H155 -5.78 1.70 18.75; H156 -5.14 0.43 19.61"}, {"state": "N₂H₄", "formula": "N₂H₄", "other_starts_relaxed_by_dft_lie_higher_by_eV": [0.12], "bader_charges_e": {"N1": -0.69}}, {"state": "the surface without its Zn atom and 2 F", "formula": "Zn₆₃O₄₈F₃₀", "other_starts_relaxed_by_dft_lie_higher_by_eV": [0.12, 0.54, 0.57], "bonded_neighbours_Å": {"F141": "Zn113 2.04, Zn101 2.05, Zn132 2.16", "F122": "Zn110 1.92, Zn115 1.98", "Zn113": "O126 1.84, O97 1.94, F124 1.99, F141 2.04", "Zn112": "O127 1.84, O95 1.94, F124 1.99, F106 2.04", "Zn101": "O99 1.93, O79 1.94, O76 1.96, F141 2.05", "Zn135": "O128 1.86, O120 1.96, F139 1.93, F106 2.23", "Zn91": "O78 1.94, O96 1.94, O76 1.95, F106 2.04", "O117": "Zn90 1.93, Zn109 1.94, Zn132 1.97, Zn130 2.05"}, "gap_eV": {"r²SCAN+rVV10": 1.8, "HSE06-D3(BJ)": 3.09}, "dipole_e_Å": 0.03, "positions_Å": "Zn91 -0.54 4.08 14.19; Zn101 1.22 6.85 14.25; Zn112 -2.98 5.39 16.13; Zn113 -1.09 8.41 16.19; O117 2.30 10.07 16.04; F122 2.46 4.15 17.10; Zn135 -1.55 2.36 17.23; F141 0.70 7.43 16.14"}, {"state": "ZnF₂(N₂H₄)₂", "formula": "ZnN₄H₈F₂", "other_starts_relaxed_by_dft_lie_higher_by_eV": [0.05], "bonded_neighbours_Å": {"Zn1": "F3 1.82, F2 1.82, N4 2.13, N10 2.13"}, "bader_charges_e": {"Zn1": 1.35, "F2": -0.77, "F3": -0.77, "N4": -0.75, "N10": -0.74}, "homo_lumo_gap_eV": {"r²SCAN+rVV10": 5.81, "HSE06-D3(BJ)": 6.67}, "positions_Å": "Zn1 8.40 7.51 9.09; F2 7.98 7.54 10.86; F3 8.73 6.47 7.63; N4 7.16 8.88 8.04; N5 7.87 9.04 6.80; H6 7.17 9.77 8.53; H7 6.20 8.58 7.92; H8 8.18 8.10 6.55; H9 7.24 9.38 6.08; N10 9.90 9.02 9.25; N11 9.29 9.96 10.15; H12 10.81 8.69 9.56; H13 10.00 9.46 8.34; H14 8.84 9.38 10.86; H15 9.99 10.54 10.58"}, {"state": "ZnF₂", "formula": "ZnF₂", "bonded_neighbours_Å": {"Zn1": "F3 1.71, F2 1.71"}, "bader_charges_e": {"Zn1": 1.36, "F3": -0.68}}]}, "run_times": ["r²SCAN+rVV10 relaxation in our DFT code, with the learned potential PET-MAD choosing the steps, 21 runs (141 to 156 atoms): 41 to 488 s each on 16 vCPUs (AMD EPYC, AMD EPYC 9755, Intel Xeon, Intel Xeon 6975P-C).", "r²SCAN+rVV10 single point in our DFT code, with a search for lower electronic states, 21 runs (141 to 156 atoms): 67 to 368 s each on 16 vCPUs (AMD EPYC, AMD EPYC 9755, Intel Xeon, Intel Xeon 6975P-C).", "search for low forms with the learned potential PET-MAD and D3(BJ), 8 runs (141 to 156 atoms): 1,320 to 5,355 s each on 16 vCPUs (AMD EPYC, Intel Xeon).", "search for low forms with the learned potential PET-MAD and D3(BJ) (144 atoms): 1,918 s on 32 vCPUs (AMD EPYC).", "rev-vdW-DF2 single point in our DFT code, with a search for lower electronic states, 5 runs (141 to 156 atoms): 48 to 197 s each on 16 vCPUs (AMD EPYC, AMD EPYC 9755, Intel Xeon 6975P-C).", "RPBE single point in our DFT code, with a search for lower electronic states, 5 runs (141 to 156 atoms): 33 to 105 s each on 16 vCPUs (AMD EPYC, AMD EPYC 9755, AMD EPYC 9R45).", "HSE06-D3(BJ) single point in our DFT code, with a search for lower electronic states (144 atoms): 15 s on one H200.", "ωB97M-V single point in our DFT code, with a search for lower electronic states (144 atoms): 29 s on one H200.", "HSE06-D3(BJ) single point in our DFT code, with a search for lower electronic states, 2 runs (150 to 156 atoms): 18 to 20 s each on one H100.", "ωB97M-V single point in our DFT code, with a search for lower electronic states, 2 runs (150 to 156 atoms): 35 to 36 s each on one H100.", "search for a molecule's low forms with the learned potential OrbMol-v2, 3 runs (3 to 15 atoms): 10 to 60 s each on 8 vCPUs (AMD EPYC).", "r²SCAN+rVV10 relaxation of a molecule in our DFT code, with the learned potential OrbMol-v2 choosing the steps, 5 runs (3 to 15 atoms): 16 to 40 s each on 16 vCPUs (AMD EPYC, Intel Xeon).", "r²SCAN+rVV10 single point of a molecule in our DFT code, with a search for lower electronic states, 5 runs (3 to 15 atoms): 27 to 137 s each on 8 vCPUs (AMD EPYC, Intel Xeon).", "rev-vdW-DF2 single point of a molecule in our DFT code, with a search for lower electronic states, 3 runs (3 to 15 atoms): 16 to 82 s each on 8 vCPUs (AMD EPYC, Intel Xeon).", "RPBE single point of a molecule in our DFT code, with a search for lower electronic states, 3 runs (3 to 15 atoms): 10 to 52 s each on 8 vCPUs (AMD EPYC, Intel Xeon).", "HSE06-D3(BJ) single point of a molecule in our DFT code, with a search for lower electronic states, 2 runs (3 to 6 atoms): 21 to 22 s each on 8 vCPUs (AMD EPYC).", "ωB97M-V single point of a molecule in our DFT code, with a search for lower electronic states, 2 runs (3 to 6 atoms): 60 to 74 s each on 8 vCPUs (AMD EPYC).", "HSE06-D3(BJ) single point in our DFT code, with a search for lower electronic states, 2 runs (141 atoms): 345 to 509 s each on 16 vCPUs (AMD EPYC, Intel Xeon).", "ωB97M-V single point in our DFT code, with a search for lower electronic states, 2 runs (141 atoms): 937 to 1,202 s each on 16 vCPUs (AMD EPYC).", "HSE06-D3(BJ) single point of a molecule in our DFT code, with a search for lower electronic states (15 atoms): 94 s on 16 vCPUs (Intel Xeon).", "ωB97M-V single point of a molecule in our DFT code, with a search for lower electronic states (15 atoms): 141 s on 16 vCPUs (Intel Xeon)."]}